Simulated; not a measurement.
{"property": "migration barrier, by several methods", "host": "AlN", "host_structure": "wurtzite", "defect": "interstitial Cl", "charge": 1, "unpaired_electrons": 0, "definition": "The highest point of the lowest path that was found on which the guest can travel without end in at least one direction, counted from the defect's lowest form (a form is a relaxed local minimum), at a fixed charge and spin. As for diffusion in equilibrium, the path needn't pass through that form, though a guest that starts there has to get out of it first. The guest may take a host atom's site while that atom stays beside it (within 3.3 Å for the lowest form, unless the path has a lower one, and about 4.7 Å on the way, or 0.3 Å more in the larger cell). It leaves out the energy to form the defect, and any trapping at others. That path is r²SCAN's, for travel in all three dimensions. A rough first look in r²SCAN tried the charges +1 and −1. This one was taken as the lowest of those over part of the gap. It needn't be the stable one at a given Fermi level.", "in_every_method": "The structures are r²SCAN's, in fixed supercells on the host's r²SCAN lattice, and the other methods' values are at those. A method shares the doubts of those that it builds on. There is no zero-point, thermal or spin–orbit term, and the two functionals have no added dispersion term. The values are for supercells with no spin polarisation, and a state with opposite moments on two parts of the defect can be lower. A charged cell has a uniform background, and no correction, which would nearly cancel in a barrier.", "check_against_measurements": "Only the two functionals were set against measurements of anything like this defect. The search can miss a lower form or path, which no later method would mend, and a measured barrier can include trapping or be along a harder direction.", "methods": [{"method": "r²SCAN", "program": "dft", "how": "Plane-wave PAW DFT, on the host's r²SCAN lattice, with the supercell fixed and all atoms free. Forms were relaxed from many starts and joined by climbing-image elastic bands, in r²SCAN at 420 eV, in 96 sites with one mean-value k-point. The search then went on from its low forms and hops in 300 sites with the Γ point. In all it took 145 relaxations and 132 bands in r²SCAN. r²SCAN's barrier is from single points on the deciding structures, at 520 eV with one mean-value k-point. Those runs were made earlier, and aren't among the times below.", "known_error": "It missed 10 loosely measured barriers of interstitials, most in nitrides, by 0.43 eV on average (at worst 1.15 too low).", "barrier_eV": 1.49}, {"method": "HSE06", "program": "dft", "how": "r²SCAN's value, plus the change from r²SCAN to HSE06 in self-consistent single points, in 96 sites at 520 eV with one mean-value k-point.", "known_error": "With its own structures it did about as well as r²SCAN on those.", "barrier_eV": 1.54}, {"method": "RPA+ on r²SCAN's orbitals", "program": "dft", "how": "r²SCAN's value, plus the change from r²SCAN to exact exchange with random-phase correlation and a local short-range correction, evaluated once on r²SCAN's orbitals. That is for the whole cell of 96 sites at 500 eV, without the cores' correlation, at the one k-point (½, ½, 0).", "known_error": "It wasn't checked on this sort of defect, and was no nearer than r²SCAN to other guests' measured barriers. Another k-point moved its change by up to 0.24 eV in a test with a small gap, and by 0.03 or less in four others.", "barrier_eV": 1.56, "each_run_with_its_scf": ["22.3 minutes on 32 vCPUs, with 18 GiB", "15.9 minutes on 32 vCPUs, with 18 GiB"]}, {"method": "RPA+ on HSE06's orbitals", "program": "dft", "how": "HSE06's value, plus the change from HSE06 to exact exchange with random-phase correlation and a local short-range correction, evaluated once on HSE06's orbitals. That is for the whole cell of 96 sites at 500 eV, without the cores' correlation, at the one k-point (½, ½, 0).", "known_error": "It wasn't checked on this sort of defect, and was no nearer than r²SCAN to other guests' measured barriers. Other k-points moved its change by up to 0.05 eV in five hops in Si and Ge.", "barrier_eV": 1.57, "each_run_with_its_scf": ["24.4 minutes on 32 vCPUs, with 24 GiB", "30.9 minutes on 32 vCPUs, with 24 GiB"]}, {"method": "CCSD(T) embedded in RPA+", "program": "dft", "how": "The value in RPA+ on HSE06's orbitals, plus the change when coupled cluster with singles, doubles and perturbative triples replaces it for 54 electrons on and around 1 Cl, 9 Al and 6 N, in the same cell and at the same k-point. It keeps about 8 to 11 virtual natural orbitals for each occupied one, with an MP2 correction for more. The rest of the crystal stays in RPA+.", "known_error": "It wasn't checked on this sort of defect, and was no nearer than r²SCAN to other guests' measured barriers. A larger region or more virtual orbitals moved it by up to 0.03 eV in five simple closed-shell hops.", "barrier_eV": 1.6, "each_run_with_its_scf_and_rpa": ["65.0 minutes on 32 vCPUs, with 38 GiB", "68.0 minutes on 32 vCPUs, with 38 GiB"]}], "warnings_in_those_runs": {"correlation_precision": "With these settings, the correlated method runs partly below double precision."}, "structures": {"about": "r²SCAN's places in the smaller cell, in Å, of the atoms near the change, at the minimum and then at the saddle, where like atoms are paired by nearness. The saddle needn't lie beside the minimum, so the arrows needn't show a single hop, and an atom's periodic image may be nearer to the guest than the place that is shown. A star marks CCSD(T)'s region.", "unit_cell_ang": [[3.107, 0.0, 0.0], [-1.553, 2.69, 0.0], [0.0, 0.0, 4.978]], "supercell_ang": [[0.0, 0.0, 9.957], [0.0, 10.762, 0.0], [-9.32, 5.381, 0.0]], "atoms": ["Cl* 0.00 0.00 0.00 → -0.39 0.22 -0.63", "Al* 0.55 -0.32 -2.04 → 1.23 -0.72 -1.49", "N* 0.60 -0.35 1.55 → 0.58 -0.34 1.17", "N* -1.14 0.66 -1.84 → -1.51 0.87 -1.83", "N* 2.13 0.64 -1.82 → 2.30 0.67 -1.74", "N* 0.51 -2.16 -1.81 → 0.57 -2.33 -1.74", "N* 0.50 -0.29 -4.02 → 0.51 -0.30 -4.00", "Al* -1.24 0.71 1.68 → -1.08 0.62 1.56", "Al* -1.08 2.41 -1.05 → -1.17 2.56 -1.03", "Al* -2.63 -0.27 -1.05 → -2.80 -0.27 -1.03", "Al* 2.19 0.69 -3.70 → 2.13 0.67 -3.64", "Al* 0.50 -2.24 -3.70 → 0.48 -2.18 -3.64", "Al* -1.17 0.68 -3.72 → -1.12 0.64 -3.66", "Al* 2.03 -2.98 -1.07 → 2.08 -3.15 -1.01", "Al* 3.59 -0.27 -1.07 → 3.77 -0.24 -1.01", "N* 3.59 -2.07 -1.62 → 3.51 -2.03 -1.62", "N -1.11 2.42 0.90 → -1.11 2.43 0.88", "N -2.65 -0.25 0.90 → -2.66 -0.26 0.88", "Al 2.17 0.66 1.62 → 2.10 0.62 1.52", "Al 0.51 -2.22 1.62 → 0.51 -2.13 1.52", "Al 2.04 2.37 -1.06 → 2.05 2.40 -1.04", "Al -1.03 -2.96 -1.06 → -1.06 -2.98 -1.04", "N 2.03 2.37 0.87 → 2.04 2.39 0.86", "N -1.04 -2.95 0.87 → -1.05 -2.96 0.86"]}, "run_times": ["r²SCAN single point, in the DFT code, 2 runs (97 atoms): 9 to 12 s each on 16 vCPUs (AMD EPYC).", "HSE06 single point, in the DFT code, 2 runs (97 atoms): 33 to 38 s each on 16 vCPUs (AMD EPYC).", "RPA+ single point, in the DFT code, 4 runs (97 atoms): 958 to 1,856 s each on 32 vCPUs (Intel Xeon).", "CCSD(T) within RPA+ single point, in the DFT code, 2 runs (97 atoms): 3,902 to 4,080 s each on 32 vCPUs (Intel Xeon)."]}